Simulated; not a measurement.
{"material": "amorphous SiTiO₄ on GaN", "family": "amorphous insulators on GaN and silicon carbide", "design": {"channel": "GaN", "host": "Si", "guest": "Ti", "share": 0.5, "nitrogen": 0}, "what": "one periodic stack of amorphous SiTiO₄ and GaN(0001), with two interfaces", "formula": "Ga120Ti19H18N120O85Si19", "method": "Quenched from the melt with the learned potential PET-MAD, and partly relaxed in r²SCAN with the channel's inner planes held. The barriers use this stack's line-up, HSE06 edges for the channel, and dielectric-dependent PBE0 edges for the vibrating glass. The channel is two mirrored halves, whose backs are capped with hydrogen and face each other across a gap.", "check_against_measurements": {"summary": "Barriers for holes were compared with 18 photoemission values from three groups, mostly of simple oxides on GaN. A change of insulator within one group's values was 0.63 eV off, against 1.03 eV for predicting no change, but among the metal oxides alone it was hardly better than predicting no change. Barriers for electrons failed the same check (1.6 eV off, no better than no change), and oxynitrides, the interface's own dipole and the other properties are unchecked.", "properties": {"barrier for holes": {"bar": "missed, with an error in a change of 0.63 eV, where 0.5 was allowed and predicting no change gives 1.03", "least_change_taken_as_resolved": "0.65 eV"}}, "failed": {"barrier for electrons": "an error in a change of 1.63 eV, against a bar of 0.50 and 1.60 for predicting no change"}}, "known_limit": "Against 12 measured cases on GaN and SiC, ten of this method's conduction edges were within about 0.8 eV, as often high as low. MgO's was about 3 eV too low, and that of an oxide of Al and Ti 1.5 eV too high. So a change in the barrier for electrons between insulators was no better than predicting none.", "caveats": ["By our own rule, a cell is partly crystallised if its cations' strongest Bragg peak is over half a perfect crystal's. Glassy ones have 0.15 to 0.4 of it, and some lie between.", "The hybrid's gaps of these glasses can miss those of real films by about 2 eV either way. Silica's is 9.9 eV against a measured 8.9 (Afanas'ev and Stesmans, 2000), and MgO's barriers on GaN are 2.3 eV for holes and 0.1 for electrons, against a measured 1.2 and 2.8 (Supardan and colleagues, 2019)."], "against_photoemission": "This very pair wasn't compared. In the check's SiO₂ on GaN, the barrier for holes is within 0.1 eV of the median of 2 series of measurements (whose values span 1.2 eV). In the check's TiO₂ on GaN, the insulator's conduction edge over the channel's valence edge is 0.53 eV above one group's measured value, and the barrier for holes is 0.34 eV above one group's measured value. This design may miss by another amount.", "quench_ps": 13.8, "partly_crystallised": false, "strongest_bragg_peak_of_the_cations": 0.226, "barriers_ev": {"electrons": 1.894, "holes": 1.532}, "r2scan_gap_at_one_k_point_ev": 2.346, "largest_force_left_ev_angstrom": 0.068, "structure_from_learned_potential": {"lattice_angstrom": [[9.567, 5.524, 0.0], [-9.567, 5.524, 0.0], [0.0, 0.0, 48.139]], "sites_fractional": [["Ga", 0.9996, 0.4977, 0.5804], ["Ga", 0.168, 0.8329, 0.5837], ["Ga", 0.0026, 0.0079, 0.5837], ["Ga", 0.1703, 0.3382, 0.5821], ["Ga", 0.3296, 0.666, 0.5812], ["Ga", 0.3311, 0.1693, 0.5847], ["Ga", 0.4994, 0.5031, 0.5826], ["Ga", 0.6682, 0.839, 0.582], ["Ga", 0.5005, 0.0019, 0.5846], ["Ga", 0.6614, 0.3295, 0.5826], ["Ga", 0.8327, 0.6673, 0.5764], ["Ga", 0.8324, 0.1691, 0.5818], ["N", 0.1631, 0.6668, 0.5684], ["N", 0.3326, 0.0021, 0.5707], ["N", 0.1694, 0.1702, 0.5692], ["N", 0.335, 0.5038, 0.5683], ["N", 0.4983, 0.836, 0.5699], ["N", 0.497, 0.3358, 0.5699], ["N", 0.6671, 0.6694, 0.5691], ["N", 0.8362, 0.0016, 0.569], ["N", 0.6623, 0.1657, 0.5686], ["N", 0.8284, 0.4982, 0.5692], ["N", 0.0013, 0.8365, 0.5711], ["N", 0.0019, 0.3308, 0.5682], ["Ga", 0.1665, 0.667, 0.5284], ["Ga", 0.3342, 0.0011, 0.5298], ["Ga", 0.1679, 0.1675, 0.5291], ["Ga", 0.3332, 0.5001, 0.5284], ["Ga", 0.4997, 0.8345, 0.5291], ["Ga", 0.4988, 0.333, 0.5293], ["Ga", 0.6649, 0.6668, 0.5281], ["Ga", 0.8343, 0.0005, 0.5289], ["Ga", 0.6655, 0.1657, 0.5287], ["Ga", 0.8321, 0.4979, 0.528], ["Ga", 0.0024, 0.8359, 0.5288], ["Ga", 0.0004, 0.3319, 0.5283], ["N", 0.0, 0.5, 0.5156], ["N", 0.1667, 0.8333, 0.5156], ["N", 0.0, 0.0, 0.5156], ["N", 0.1667, 0.3333, 0.5156], ["N", 0.3333, 0.6667, 0.5156], ["N", 0.3333, 0.1667, 0.5156], ["N", 0.5, 0.5, 0.5156], ["N", 0.6667, 0.8333, 0.5156], ["N", 0.5, 0.0, 0.5156], ["N", 0.6667, 0.3333, 0.5156], ["N", 0.8333, 0.6667, 0.5156], ["N", 0.8333, 0.1667, 0.5156], ["Ga", 0.0, 0.5, 0.4749], ["Ga", 0.1667, 0.8333, 0.4749], ["Ga", 0.0, 0.0, 0.4749], ["Ga", 0.1667, 0.3333, 0.4749], ["Ga", 0.3333, 0.6667, 0.4749], ["Ga", 0.3333, 0.1667, 0.4749], ["Ga", 0.5, 0.5, 0.4749], ["Ga", 0.6667, 0.8333, 0.4749], ["Ga", 0.5, 0.0, 0.4749], ["Ga", 0.6667, 0.3333, 0.4749], ["Ga", 0.8333, 0.6667, 0.4749], ["Ga", 0.8333, 0.1667, 0.4749], ["N", 0.1667, 0.6667, 0.4616], ["N", 0.3333, 1.0, 0.4616], ["N", 0.1667, 0.1667, 0.4616], ["N", 0.3333, 0.5, 0.4616], ["N", 0.5, 0.8333, 0.4616], ["N", 0.5, 0.3333, 0.4616], ["N", 0.6667, 0.6667, 0.4616], ["N", 0.8333, 1.0, 0.4616], ["N", 0.6667, 0.1667, 0.4616], ["N", 0.8333, 0.5, 0.4616], ["N", 0.0, 0.8333, 0.4616], ["N", 1.0, 0.3333, 0.4616], ["Ga", 0.1667, 0.6667, 0.421], ["Ga", 0.3333, 1.0, 0.421], ["Ga", 0.1667, 0.1667, 0.421], ["Ga", 0.3333, 0.5, 0.421], ["Ga", 0.5, 0.8333, 0.421], ["Ga", 0.5, 0.3333, 0.421], ["Ga", 0.6667, 0.6667, 0.421], ["Ga", 0.8333, 1.0, 0.421], ["Ga", 0.6667, 0.1667, 0.421], ["Ga", 0.8333, 0.5, 0.421], ["Ga", 0.0, 0.8333, 0.421], ["Ga", 1.0, 0.3333, 0.421], ["N", 0.0, 0.5, 0.4077], ["N", 0.1667, 0.8333, 0.4077], ["N", 0.0, 0.0, 0.4077], ["N", 0.1667, 0.3333, 0.4077], ["N", 0.3333, 0.6667, 0.4077], ["N", 0.3333, 0.1667, 0.4077], ["N", 0.5, 0.5, 0.4077], ["N", 0.6667, 0.8333, 0.4077], ["N", 0.5, 0.0, 0.4077], ["N", 0.6667, 0.3333, 0.4077], ["N", 0.8333, 0.6667, 0.4077], ["N", 0.8333, 0.1667, 0.4077], ["Ga", 0.0, 0.5, 0.367], ["Ga", 0.1667, 0.8333, 0.367], ["Ga", 0.0, 0.0, 0.367], ["Ga", 0.1667, 0.3333, 0.367], ["Ga", 0.3333, 0.6667, 0.367], ["Ga", 0.3333, 0.1667, 0.367], ["Ga", 0.5, 0.5, 0.367], ["Ga", 0.6667, 0.8333, 0.367], ["Ga", 0.5, 0.0, 0.367], ["Ga", 0.6667, 0.3333, 0.367], ["Ga", 0.8333, 0.6667, 0.367], ["Ga", 0.8333, 0.1667, 0.367], ["N", 0.1667, 0.6667, 0.3537], ["N", 0.3333, 1.0, 0.3537], ["N", 0.1667, 0.1667, 0.3537], ["N", 0.3333, 0.5, 0.3537], ["N", 0.5, 0.8333, 0.3537], ["N", 0.5, 0.3333, 0.3537], ["N", 0.6667, 0.6667, 0.3537], ["N", 0.8333, 1.0, 0.3537], ["N", 0.6667, 0.1667, 0.3537], ["N", 0.8333, 0.5, 0.3537], ["N", 0.0, 0.8333, 0.3537], ["N", 1.0, 0.3333, 0.3537], ["H", 0.3333, 1.0, 0.3326], ["H", 0.1667, 0.1667, 0.3326], ["H", 0.3333, 0.5, 0.3326], ["H", 0.5, 0.8333, 0.3326], ["H", 0.6667, 0.6667, 0.3326], ["H", 0.6667, 0.1667, 0.3326], ["H", 0.8333, 0.5, 0.3326], ["H", 0.0, 0.8333, 0.3326], ["H", 1.0, 0.3333, 0.3326], ["Ga", 0.0102, 0.5126, 0.0014], ["Ga", 0.1678, 0.8454, 0.9987], ["Ga", 0.9976, 0.0009, 0.006], ["Ga", 0.1594, 0.3203, 0.998], ["Ga", 0.3331, 0.6672, 0.0012], ["Ga", 0.3352, 0.1774, 0.0013], ["Ga", 0.5015, 0.5068, 0.9972], ["Ga", 0.6694, 0.8367, 0.0007], ["Ga", 0.4982, 0.9968, 0.9998], ["Ga", 0.6839, 0.3322, 0.9999], ["Ga", 0.8331, 0.6666, 0.0017], ["Ga", 0.8452, 0.1883, 0.997], ["N", 0.1731, 0.6821, 0.0137], ["N", 0.3366, 0.0098, 0.0129], ["N", 0.1632, 0.163, 0.0157], ["N", 0.329, 0.4943, 0.0118], ["N", 0.5029, 0.8334, 0.0141], ["N", 0.5144, 0.3416, 0.0108], ["N", 0.6656, 0.6676, 0.0134], ["N", 0.8341, 0.0105, 0.0121], ["N", 0.6662, 0.1598, 0.0134], ["N", 0.8377, 0.5025, 0.0144], ["N", 0.9985, 0.8351, 0.0145], ["N", 0.0065, 0.3432, 0.0141], ["Ga", 0.1675, 0.6689, 0.0539], ["Ga", 0.3339, 0.0011, 0.0535], ["Ga", 0.1671, 0.1676, 0.0553], ["Ga", 0.3325, 0.4984, 0.0529], ["Ga", 0.5004, 0.8336, 0.0541], ["Ga", 0.5034, 0.3357, 0.0528], ["Ga", 0.6658, 0.666, 0.0538], ["Ga", 0.832, 0.0021, 0.0538], ["Ga", 0.6666, 0.1653, 0.0536], ["Ga", 0.8338, 0.4997, 0.0543], ["Ga", 0.0004, 0.8326, 0.0548], ["Ga", 0.0006, 0.3339, 0.0538], ["N", 0.0, 0.5, 0.0672], ["N", 0.1667, 0.8333, 0.0672], ["N", 0.0, 0.0, 0.0672], ["N", 0.1667, 0.3333, 0.0672], ["N", 0.3333, 0.6667, 0.0672], ["N", 0.3333, 0.1667, 0.0672], ["N", 0.5, 0.5, 0.0672], ["N", 0.6667, 0.8333, 0.0672], ["N", 0.5, 0.0, 0.0672], ["N", 0.6667, 0.3333, 0.0672], ["N", 0.8333, 0.6667, 0.0672], ["N", 0.8333, 0.1667, 0.0672], ["Ga", 0.0, 0.5, 0.1079], ["Ga", 0.1667, 0.8333, 0.1079], ["Ga", 0.0, 0.0, 0.1079], ["Ga", 0.1667, 0.3333, 0.1079], ["Ga", 0.3333, 0.6667, 0.1079], ["Ga", 0.3333, 0.1667, 0.1079], ["Ga", 0.5, 0.5, 0.1079], ["Ga", 0.6667, 0.8333, 0.1079], ["Ga", 0.5, 0.0, 0.1079], ["Ga", 0.6667, 0.3333, 0.1079], ["Ga", 0.8333, 0.6667, 0.1079], ["Ga", 0.8333, 0.1667, 0.1079], ["N", 0.1667, 0.6667, 0.1212], ["N", 0.3333, 1.0, 0.1212], ["N", 0.1667, 0.1667, 0.1212], ["N", 0.3333, 0.5, 0.1212], ["N", 0.5, 0.8333, 0.1212], ["N", 0.5, 0.3333, 0.1212], ["N", 0.6667, 0.6667, 0.1212], ["N", 0.8333, 1.0, 0.1212], ["N", 0.6667, 0.1667, 0.1212], ["N", 0.8333, 0.5, 0.1212], ["N", 0.0, 0.8333, 0.1212], ["N", 1.0, 0.3333, 0.1212], ["Ga", 0.1667, 0.6667, 0.1619], ["Ga", 0.3333, 1.0, 0.1619], ["Ga", 0.1667, 0.1667, 0.1619], ["Ga", 0.3333, 0.5, 0.1619], ["Ga", 0.5, 0.8333, 0.1619], ["Ga", 0.5, 0.3333, 0.1619], ["Ga", 0.6667, 0.6667, 0.1619], ["Ga", 0.8333, 1.0, 0.1619], ["Ga", 0.6667, 0.1667, 0.1619], ["Ga", 0.8333, 0.5, 0.1619], ["Ga", 0.0, 0.8333, 0.1619], ["Ga", 1.0, 0.3333, 0.1619], ["N", 0.0, 0.5, 0.1751], ["N", 0.1667, 0.8333, 0.1751], ["N", 0.0, 0.0, 0.1751], ["N", 0.1667, 0.3333, 0.1751], ["N", 0.3333, 0.6667, 0.1751], ["N", 0.3333, 0.1667, 0.1751], ["N", 0.5, 0.5, 0.1751], ["N", 0.6667, 0.8333, 0.1751], ["N", 0.5, 0.0, 0.1751], ["N", 0.6667, 0.3333, 0.1751], ["N", 0.8333, 0.6667, 0.1751], ["N", 0.8333, 0.1667, 0.1751], ["Ga", 0.0, 0.5, 0.2158], ["Ga", 0.1667, 0.8333, 0.2158], ["Ga", 0.0, 0.0, 0.2158], ["Ga", 0.1667, 0.3333, 0.2158], ["Ga", 0.3333, 0.6667, 0.2158], ["Ga", 0.3333, 0.1667, 0.2158], ["Ga", 0.5, 0.5, 0.2158], ["Ga", 0.6667, 0.8333, 0.2158], ["Ga", 0.5, 0.0, 0.2158], ["Ga", 0.6667, 0.3333, 0.2158], ["Ga", 0.8333, 0.6667, 0.2158], ["Ga", 0.8333, 0.1667, 0.2158], ["N", 0.1667, 0.6667, 0.2291], ["N", 0.3333, 1.0, 0.2291], ["N", 0.1667, 0.1667, 0.2291], ["N", 0.3333, 0.5, 0.2291], ["N", 0.5, 0.8333, 0.2291], ["N", 0.5, 0.3333, 0.2291], ["N", 0.6667, 0.6667, 0.2291], ["N", 0.8333, 1.0, 0.2291], ["N", 0.6667, 0.1667, 0.2291], ["N", 0.8333, 0.5, 0.2291], ["N", 0.0, 0.8333, 0.2291], ["N", 1.0, 0.3333, 0.2291], ["H", 0.3333, 1.0, 0.2503], ["H", 0.1667, 0.1667, 0.2503], ["H", 0.3333, 0.5, 0.2503], ["H", 0.5, 0.8333, 0.2503], ["H", 0.6667, 0.6667, 0.2503], ["H", 0.6667, 0.1667, 0.2503], ["H", 0.8333, 0.5, 0.2503], ["H", 0.0, 0.8333, 0.2503], ["H", 1.0, 0.3333, 0.2503], ["O", 0.6648, 0.8354, 0.6192], ["O", 0.3793, 0.8777, 0.7306], ["O", 0.1776, 0.8068, 0.6214], ["Si", 0.9105, 0.4552, 0.645], ["O", 0.7072, 0.8341, 0.9633], ["O", 0.2392, 0.0143, 0.9124], ["Ti", 0.3704, 0.5297, 0.641], ["Si", 0.8678, 0.0123, 0.8905], ["O", 0.9088, 0.1256, 0.715], ["Ti", 0.4786, 0.1608, 0.64], ["O", 0.832, 0.5466, 0.6442], ["O", 0.1614, 0.9109, 0.9639], ["Si", 0.1634, 0.8717, 0.9315], ["Si", 0.8143, 0.1602, 0.6485], ["O", 0.5001, 0.4418, 0.8258], ["O", 0.4884, 0.364, 0.7711], ["O", 0.7828, 0.594, 0.7955], ["Si", 0.8592, 0.6442, 0.9328], ["Ti", 0.3068, 0.2534, 0.7591], ["Ti", 0.1316, 0.3401, 0.8183], ["O", 0.1457, 0.174, 0.7326], ["O", 0.9469, 0.1946, 0.8187], ["O", 0.9508, 0.9186, 0.7081], ["Si", 0.5866, 0.7983, 0.795], ["O", 0.4608, 0.8207, 0.8699], ["Si", 0.9168, 0.6655, 0.7747], ["O", 0.4642, 0.2835, 0.929], ["O", 0.8576, 0.6669, 0.9654], ["O", 0.7444, 0.7563, 0.6665], ["O", 0.4798, 0.7191, 0.8206], ["O", 0.0606, 0.7866, 0.7882], ["Ti", 0.4157, 0.1484, 0.9028], ["O", 0.809, 0.2994, 0.658], ["Si", 0.3773, 0.8251, 0.7624], ["O", 0.3095, 0.4335, 0.7391], ["O", 0.7842, 0.2997, 0.9688], ["O", 0.5334, 0.8667, 0.772], ["O", 0.6032, 0.4702, 0.6858], ["O", 0.3378, 0.4018, 0.6685], ["O", 0.2972, 0.8531, 0.6761], ["O", 0.2107, 0.3577, 0.6202], ["O", 0.2029, 0.2241, 0.8406], ["O", 0.4786, 0.5581, 0.8734], ["O", 0.0201, 0.2168, 0.968], ["O", 0.9655, 0.9833, 0.8695], ["Ti", 0.6352, 0.7363, 0.9335], ["Ti", 0.8193, 0.381, 0.7383], ["Si", 0.9015, 0.4128, 0.9459], ["O", 0.5033, 0.2047, 0.6768], ["O", 0.2246, 0.3271, 0.7862], ["O", 0.9179, 0.4244, 0.7071], ["Ti", 0.5927, 0.5137, 0.793], ["O", 0.5282, 0.0702, 0.8999], ["Si", 0.0284, 0.0842, 0.7092], ["O", 0.4088, 0.2526, 0.8741], ["O", 0.9776, 0.2054, 0.6519], ["O", 0.9705, 0.1085, 0.9154], ["O", 0.2424, 0.0789, 0.7753], ["O", 0.3939, 0.2777, 0.7177], ["O", 0.4568, 0.9806, 0.6248], ["O", 0.3305, 0.1639, 0.6241], ["Si", 0.5383, 0.3197, 0.7015], ["Ti", 0.3744, 0.3718, 0.9414], ["O", 0.9006, 0.0778, 0.7686], ["O", 0.1792, 0.6417, 0.7103], ["Ti", 0.0946, 0.0346, 0.8407], ["O", 0.281, 0.6569, 0.7628], ["O", 0.8991, 0.6644, 0.6982], ["O", 0.4678, 0.9611, 0.9626], ["O", 0.4547, 0.7076, 0.6607], ["Si", 0.9006, 0.1837, 0.7456], ["O", 0.7108, 0.0188, 0.6656], ["Ti", 0.1948, 0.4681, 0.7649], ["O", 0.9562, 0.4365, 0.615], ["Ti", 0.5909, 0.9482, 0.8925], ["O", 0.9175, 0.5307, 0.7616], ["O", 0.3268, 0.9013, 0.7845], ["O", 0.1382, 0.3996, 0.6965], ["O", 0.3061, 0.6499, 0.6195], ["O", 0.3444, 0.6779, 0.964], ["O", 0.0313, 0.5257, 0.9641], ["Si", 0.9725, 0.7942, 0.7193], ["O", 0.7704, 0.1247, 0.6166], ["O", 0.122, 0.4725, 0.8005], ["O", 0.6524, 0.344, 0.7251], ["O", 0.0244, 0.3473, 0.7498], ["O", 0.9519, 0.327, 0.9263], ["Ti", 0.3844, 0.3812, 0.8547], ["O", 0.7313, 0.8776, 0.905], ["Si", 0.0732, 0.5001, 0.6945], ["Ti", 0.7638, 0.6081, 0.6723], ["O", 0.2609, 0.8008, 0.9277], ["O", 0.5023, 0.532, 0.6203], ["O", 0.7277, 0.6512, 0.9197], ["O", 0.6133, 0.2836, 0.6192], ["O", 0.8383, 0.4888, 0.9269], ["O", 0.3033, 0.2774, 0.9725], ["O", 0.139, 0.8518, 0.7198], ["Ti", 0.2623, 0.3418, 0.7043], ["O", 0.058, 0.5393, 0.6626], ["O", 0.2575, 0.4694, 0.8466], ["O", 0.893, 0.7468, 0.7488], ["O", 0.2066, 0.3424, 0.9266], ["O", 0.0069, 0.767, 0.9199], ["O", 0.7648, 0.2009, 0.7485], ["Ti", 0.6429, 0.8351, 0.6549], ["O", 0.0417, 0.0479, 0.6207], ["O", 0.1342, 0.152, 0.6825], ["O", 0.7678, 0.0667, 0.8765], ["O", 0.7279, 0.9252, 0.8083], ["O", 0.505, 0.8108, 0.9238], ["O", 0.5938, 0.6687, 0.7807], ["Si", 0.252, 0.8097, 0.7084], ["Ti", 0.4109, 0.6511, 0.854], ["Si", 0.2054, 0.9353, 0.7931], ["O", 0.5047, 0.5437, 0.9571], ["Si", 0.885, 0.0484, 0.8016], ["O", 0.9866, 0.9876, 0.8105], ["Ti", 0.3125, 0.8035, 0.6403], ["Si", 0.0396, 0.2495, 0.9339], ["O", 0.2041, 0.9675, 0.8265], ["Ti", 0.1276, 0.194, 0.6433], ["Si", 0.3913, 0.8147, 0.9456]]}, "structure_after_r2scan": {"lattice_angstrom": [[9.567, 5.524, 0.0], [-9.567, 5.524, 0.0], [0.0, 0.0, 48.139]], "sites_fractional": [["Ga", 0.9981, 0.496, 0.5809], ["Ga", 0.1677, 0.8311, 0.5841], ["Ga", 0.0007, 0.0057, 0.5837], ["Ga", 0.1695, 0.3362, 0.5827], ["Ga", 0.3274, 0.6635, 0.5814], ["Ga", 0.3303, 0.1672, 0.5846], ["Ga", 0.4987, 0.5021, 0.5828], ["Ga", 0.6676, 0.8377, 0.5827], ["Ga", 0.5001, 0.0002, 0.5848], ["Ga", 0.6601, 0.3278, 0.5827], ["Ga", 0.8319, 0.6661, 0.5773], ["Ga", 0.8308, 0.1678, 0.5821], ["N", 0.1614, 0.6648, 0.5685], ["N", 0.3322, 0.0003, 0.5707], ["N", 0.1681, 0.1685, 0.5694], ["N", 0.3337, 0.5015, 0.5685], ["N", 0.4973, 0.8337, 0.5702], ["N", 0.496, 0.3346, 0.5699], ["N", 0.6664, 0.6684, 0.5693], ["N", 0.8347, 0.0004, 0.5691], ["N", 0.6616, 0.1645, 0.5686], ["N", 0.8274, 0.4971, 0.5693], ["N", 0.001, 0.8352, 0.5712], ["N", 0.0013, 0.3296, 0.5686], ["Ga", 0.1662, 0.6668, 0.5286], ["Ga", 0.334, 0.0008, 0.5299], ["Ga", 0.1677, 0.1675, 0.5293], ["Ga", 0.3329, 0.4998, 0.5286], ["Ga", 0.4997, 0.8344, 0.5294], ["Ga", 0.4987, 0.333, 0.5295], ["Ga", 0.6651, 0.6668, 0.5284], ["Ga", 0.834, 0.0004, 0.5291], ["Ga", 0.6654, 0.1656, 0.5288], ["Ga", 0.832, 0.498, 0.5283], ["Ga", 0.0022, 0.8356, 0.5291], ["Ga", 0.0005, 0.3318, 0.5287], ["N", 0.0, 0.5, 0.5156], ["N", 0.1667, 0.8333, 0.5156], ["N", 0.0, 0.0, 0.5156], ["N", 0.1667, 0.3333, 0.5156], ["N", 0.3333, 0.6667, 0.5156], ["N", 0.3333, 0.1667, 0.5156], ["N", 0.5, 0.5, 0.5156], ["N", 0.6667, 0.8333, 0.5156], ["N", 0.5, 0.0, 0.5156], ["N", 0.6667, 0.3333, 0.5156], ["N", 0.8333, 0.6667, 0.5156], ["N", 0.8333, 0.1667, 0.5156], ["Ga", 0.0, 0.5, 0.4749], ["Ga", 0.1667, 0.8333, 0.4749], ["Ga", 0.0, 0.0, 0.4749], ["Ga", 0.1667, 0.3333, 0.4749], ["Ga", 0.3333, 0.6667, 0.4749], ["Ga", 0.3333, 0.1667, 0.4749], ["Ga", 0.5, 0.5, 0.4749], ["Ga", 0.6667, 0.8333, 0.4749], ["Ga", 0.5, 0.0, 0.4749], ["Ga", 0.6667, 0.3333, 0.4749], ["Ga", 0.8333, 0.6667, 0.4749], ["Ga", 0.8333, 0.1667, 0.4749], ["N", 0.1667, 0.6667, 0.4616], ["N", 0.3333, 1.0, 0.4616], ["N", 0.1667, 0.1667, 0.4616], ["N", 0.3333, 0.5, 0.4616], ["N", 0.5, 0.8333, 0.4616], ["N", 0.5, 0.3333, 0.4616], ["N", 0.6667, 0.6667, 0.4616], ["N", 0.8333, 1.0, 0.4616], ["N", 0.6667, 0.1667, 0.4616], ["N", 0.8333, 0.5, 0.4616], ["N", 0.0, 0.8333, 0.4616], ["N", 1.0, 0.3333, 0.4616], ["Ga", 0.1667, 0.6667, 0.421], ["Ga", 0.3333, 1.0, 0.421], ["Ga", 0.1667, 0.1667, 0.421], ["Ga", 0.3333, 0.5, 0.421], ["Ga", 0.5, 0.8333, 0.421], ["Ga", 0.5, 0.3333, 0.421], ["Ga", 0.6667, 0.6667, 0.421], ["Ga", 0.8333, 1.0, 0.421], ["Ga", 0.6667, 0.1667, 0.421], ["Ga", 0.8333, 0.5, 0.421], ["Ga", 0.0, 0.8333, 0.421], ["Ga", 1.0, 0.3333, 0.421], ["N", 0.0, 0.5, 0.4077], ["N", 0.1667, 0.8333, 0.4077], ["N", 0.0, 0.0, 0.4077], ["N", 0.1667, 0.3333, 0.4077], ["N", 0.3333, 0.6667, 0.4077], ["N", 0.3333, 0.1667, 0.4077], ["N", 0.5, 0.5, 0.4077], ["N", 0.6667, 0.8333, 0.4077], ["N", 0.5, 0.0, 0.4077], ["N", 0.6667, 0.3333, 0.4077], ["N", 0.8333, 0.6667, 0.4077], ["N", 0.8333, 0.1667, 0.4077], ["Ga", 0.0, 0.5, 0.367], ["Ga", 0.1667, 0.8333, 0.367], ["Ga", 0.0, 0.0, 0.367], ["Ga", 0.1667, 0.3333, 0.367], ["Ga", 0.3333, 0.6667, 0.367], ["Ga", 0.3333, 0.1667, 0.367], ["Ga", 0.5, 0.5, 0.367], ["Ga", 0.6667, 0.8333, 0.367], ["Ga", 0.5, 0.0, 0.367], ["Ga", 0.6667, 0.3333, 0.367], ["Ga", 0.8333, 0.6667, 0.367], ["Ga", 0.8333, 0.1667, 0.367], ["N", 0.1667, 0.6667, 0.3537], ["N", 0.3333, 1.0, 0.3537], ["N", 0.1667, 0.1667, 0.3537], ["N", 0.3333, 0.5, 0.3537], ["N", 0.5, 0.8333, 0.3537], ["N", 0.5, 0.3333, 0.3537], ["N", 0.6667, 0.6667, 0.3537], ["N", 0.8333, 1.0, 0.3537], ["N", 0.6667, 0.1667, 0.3537], ["N", 0.8333, 0.5, 0.3537], ["N", 0.0, 0.8333, 0.3537], ["N", 1.0, 0.3333, 0.3537], ["H", 0.3333, 1.0, 0.3326], ["H", 0.1667, 0.1667, 0.3326], ["H", 0.3333, 0.5, 0.3326], ["H", 0.5, 0.8333, 0.3326], ["H", 0.6667, 0.6667, 0.3326], ["H", 0.6667, 0.1667, 0.3326], ["H", 0.8333, 0.5, 0.3326], ["H", 0.0, 0.8333, 0.3326], ["H", 1.0, 0.3333, 0.3326], ["Ga", 0.0101, 0.5095, 0.0013], ["Ga", 0.1675, 0.8419, 0.9987], ["Ga", 0.0008, 0.0036, 0.0043], ["Ga", 0.157, 0.3198, 0.9988], ["Ga", 0.3337, 0.6642, 0.0011], ["Ga", 0.3372, 0.1725, 0.0014], ["Ga", 0.5028, 0.5033, 0.9972], ["Ga", 0.6705, 0.834, 0.0007], ["Ga", 0.4974, 0.9925, 0.9996], ["Ga", 0.6839, 0.3303, 0.0002], ["Ga", 0.8345, 0.6651, 0.0013], ["Ga", 0.8399, 0.1847, 0.9981], ["N", 0.1735, 0.679, 0.0136], ["N", 0.3368, 0.0053, 0.013], ["N", 0.167, 0.1643, 0.0153], ["N", 0.3294, 0.4907, 0.0116], ["N", 0.5038, 0.8304, 0.0141], ["N", 0.5147, 0.3396, 0.0112], ["N", 0.667, 0.6652, 0.0134], ["N", 0.835, 0.0094, 0.0118], ["N", 0.6634, 0.1576, 0.0137], ["N", 0.8385, 0.5003, 0.0144], ["N", 0.9992, 0.836, 0.0139], ["N", 0.004, 0.3391, 0.0144], ["Ga", 0.1676, 0.6687, 0.0538], ["Ga", 0.3339, 0.0005, 0.0535], ["Ga", 0.1672, 0.1674, 0.0551], ["Ga", 0.3325, 0.4979, 0.0529], ["Ga", 0.5005, 0.8333, 0.054], ["Ga", 0.5034, 0.3355, 0.0529], ["Ga", 0.666, 0.6657, 0.0537], ["Ga", 0.8325, 0.002, 0.0537], ["Ga", 0.6658, 0.1649, 0.0539], ["Ga", 0.8338, 0.4995, 0.0543], ["Ga", 0.0004, 0.8331, 0.0543], ["Ga", 0.0004, 0.3338, 0.0541], ["N", 0.0, 0.5, 0.0672], ["N", 0.1667, 0.8333, 0.0672], ["N", 0.0, 0.0, 0.0672], ["N", 0.1667, 0.3333, 0.0672], ["N", 0.3333, 0.6667, 0.0672], ["N", 0.3333, 0.1667, 0.0672], ["N", 0.5, 0.5, 0.0672], ["N", 0.6667, 0.8333, 0.0672], ["N", 0.5, 0.0, 0.0672], ["N", 0.6667, 0.3333, 0.0672], ["N", 0.8333, 0.6667, 0.0672], ["N", 0.8333, 0.1667, 0.0672], ["Ga", 0.0, 0.5, 0.1079], ["Ga", 0.1667, 0.8333, 0.1079], ["Ga", 0.0, 0.0, 0.1079], ["Ga", 0.1667, 0.3333, 0.1079], ["Ga", 0.3333, 0.6667, 0.1079], ["Ga", 0.3333, 0.1667, 0.1079], ["Ga", 0.5, 0.5, 0.1079], ["Ga", 0.6667, 0.8333, 0.1079], ["Ga", 0.5, 0.0, 0.1079], ["Ga", 0.6667, 0.3333, 0.1079], ["Ga", 0.8333, 0.6667, 0.1079], ["Ga", 0.8333, 0.1667, 0.1079], ["N", 0.1667, 0.6667, 0.1212], ["N", 0.3333, 1.0, 0.1212], ["N", 0.1667, 0.1667, 0.1212], ["N", 0.3333, 0.5, 0.1212], ["N", 0.5, 0.8333, 0.1212], ["N", 0.5, 0.3333, 0.1212], ["N", 0.6667, 0.6667, 0.1212], ["N", 0.8333, 1.0, 0.1212], ["N", 0.6667, 0.1667, 0.1212], ["N", 0.8333, 0.5, 0.1212], ["N", 0.0, 0.8333, 0.1212], ["N", 1.0, 0.3333, 0.1212], ["Ga", 0.1667, 0.6667, 0.1619], ["Ga", 0.3333, 1.0, 0.1619], ["Ga", 0.1667, 0.1667, 0.1619], ["Ga", 0.3333, 0.5, 0.1619], ["Ga", 0.5, 0.8333, 0.1619], ["Ga", 0.5, 0.3333, 0.1619], ["Ga", 0.6667, 0.6667, 0.1619], ["Ga", 0.8333, 1.0, 0.1619], ["Ga", 0.6667, 0.1667, 0.1619], ["Ga", 0.8333, 0.5, 0.1619], ["Ga", 0.0, 0.8333, 0.1619], ["Ga", 1.0, 0.3333, 0.1619], ["N", 0.0, 0.5, 0.1751], ["N", 0.1667, 0.8333, 0.1751], ["N", 0.0, 0.0, 0.1751], ["N", 0.1667, 0.3333, 0.1751], ["N", 0.3333, 0.6667, 0.1751], ["N", 0.3333, 0.1667, 0.1751], ["N", 0.5, 0.5, 0.1751], ["N", 0.6667, 0.8333, 0.1751], ["N", 0.5, 0.0, 0.1751], ["N", 0.6667, 0.3333, 0.1751], ["N", 0.8333, 0.6667, 0.1751], ["N", 0.8333, 0.1667, 0.1751], ["Ga", 0.0, 0.5, 0.2158], ["Ga", 0.1667, 0.8333, 0.2158], ["Ga", 0.0, 0.0, 0.2158], ["Ga", 0.1667, 0.3333, 0.2158], ["Ga", 0.3333, 0.6667, 0.2158], ["Ga", 0.3333, 0.1667, 0.2158], ["Ga", 0.5, 0.5, 0.2158], ["Ga", 0.6667, 0.8333, 0.2158], ["Ga", 0.5, 0.0, 0.2158], ["Ga", 0.6667, 0.3333, 0.2158], ["Ga", 0.8333, 0.6667, 0.2158], ["Ga", 0.8333, 0.1667, 0.2158], ["N", 0.1667, 0.6667, 0.2291], ["N", 0.3333, 1.0, 0.2291], ["N", 0.1667, 0.1667, 0.2291], ["N", 0.3333, 0.5, 0.2291], ["N", 0.5, 0.8333, 0.2291], ["N", 0.5, 0.3333, 0.2291], ["N", 0.6667, 0.6667, 0.2291], ["N", 0.8333, 1.0, 0.2291], ["N", 0.6667, 0.1667, 0.2291], ["N", 0.8333, 0.5, 0.2291], ["N", 0.0, 0.8333, 0.2291], ["N", 1.0, 0.3333, 0.2291], ["H", 0.3333, 1.0, 0.2503], ["H", 0.1667, 0.1667, 0.2503], ["H", 0.3333, 0.5, 0.2503], ["H", 0.5, 0.8333, 0.2503], ["H", 0.6667, 0.6667, 0.2503], ["H", 0.6667, 0.1667, 0.2503], ["H", 0.8333, 0.5, 0.2503], ["H", 0.0, 0.8333, 0.2503], ["H", 1.0, 0.3333, 0.2503], ["O", 0.6684, 0.8319, 0.6198], ["O", 0.3799, 0.8644, 0.7301], ["O", 0.1778, 0.8037, 0.6216], ["Si", 0.9043, 0.451, 0.6453], ["O", 0.7131, 0.8244, 0.9638], ["O", 0.248, 0.0063, 0.9121], ["Ti", 0.3652, 0.5258, 0.6411], ["Si", 0.8794, 0.0021, 0.8913], ["O", 0.909, 0.1172, 0.7154], ["Ti", 0.4717, 0.1523, 0.6394], ["O", 0.8299, 0.5466, 0.6443], ["O", 0.1676, 0.9014, 0.9634], ["Si", 0.1718, 0.8632, 0.9311], ["Si", 0.8066, 0.1561, 0.6487], ["O", 0.5028, 0.4257, 0.8246], ["O", 0.4908, 0.3517, 0.77], ["O", 0.7863, 0.584, 0.7954], ["Si", 0.8675, 0.634, 0.9328], ["Ti", 0.308, 0.2407, 0.759], ["Ti", 0.1344, 0.3257, 0.8186], ["O", 0.1466, 0.167, 0.7328], ["O", 0.9498, 0.1794, 0.8187], ["O", 0.9565, 0.9144, 0.7075], ["Si", 0.5885, 0.7842, 0.7945], ["O", 0.4732, 0.8058, 0.87], ["Si", 0.9192, 0.657, 0.7743], ["O", 0.4819, 0.2794, 0.9262], ["O", 0.8668, 0.6564, 0.9655], ["O", 0.7299, 0.7462, 0.6688], ["O", 0.4793, 0.704, 0.8198], ["O", 0.0653, 0.7744, 0.7877], ["Ti", 0.4248, 0.137, 0.9016], ["O", 0.7998, 0.2949, 0.658], ["Si", 0.3808, 0.8141, 0.762], ["O", 0.3136, 0.4259, 0.7395], ["O", 0.7917, 0.2917, 0.9689], ["O", 0.5369, 0.8544, 0.7715], ["O", 0.6039, 0.4573, 0.6863], ["O", 0.3485, 0.4148, 0.6702], ["O", 0.2929, 0.8446, 0.6764], ["O", 0.2063, 0.3512, 0.621], ["O", 0.2067, 0.2092, 0.8397], ["O", 0.4873, 0.5441, 0.872], ["O", 0.0405, 0.2161, 0.9677], ["O", 0.9756, 0.9714, 0.8703], ["Ti", 0.6434, 0.7275, 0.9339], ["Ti", 0.8131, 0.3661, 0.7386], ["Si", 0.9107, 0.4027, 0.9459], ["O", 0.4957, 0.1903, 0.6764], ["O", 0.2277, 0.3157, 0.7863], ["O", 0.9129, 0.4067, 0.7076], ["Ti", 0.5963, 0.5005, 0.7921], ["O", 0.5356, 0.0568, 0.8993], ["Si", 0.0309, 0.0798, 0.7091], ["O", 0.4141, 0.2341, 0.872], ["O", 0.9701, 0.202, 0.6527], ["O", 0.9802, 0.0989, 0.9164], ["O", 0.2441, 0.067, 0.7752], ["O", 0.3908, 0.2664, 0.7173], ["O", 0.4552, 0.975, 0.6246], ["O", 0.3246, 0.1572, 0.6236], ["Si", 0.5345, 0.3048, 0.7013], ["Ti", 0.3857, 0.3584, 0.9405], ["O", 0.9033, 0.0643, 0.7688], ["O", 0.1724, 0.631, 0.7105], ["Ti", 0.0999, 0.0201, 0.8405], ["O", 0.2831, 0.6463, 0.763], ["O", 0.8956, 0.6562, 0.6988], ["O", 0.4758, 0.9553, 0.9624], ["O", 0.4476, 0.7124, 0.6593], ["Si", 0.9023, 0.1728, 0.7465], ["O", 0.7041, 0.0152, 0.6659], ["Ti", 0.1965, 0.4571, 0.7659], ["O", 0.9486, 0.4316, 0.6151], ["Ti", 0.6019, 0.9376, 0.8922], ["O", 0.9166, 0.522, 0.7603], ["O", 0.3326, 0.8927, 0.7839], ["O", 0.1364, 0.3913, 0.6967], ["O", 0.2974, 0.6412, 0.6192], ["O", 0.3526, 0.673, 0.9641], ["O", 0.0389, 0.5159, 0.9643], ["Si", 0.9728, 0.7881, 0.7196], ["O", 0.7663, 0.1205, 0.6166], ["O", 0.1255, 0.4608, 0.8014], ["O", 0.6448, 0.3198, 0.7247], ["O", 0.0282, 0.3352, 0.7506], ["O", 0.9653, 0.3203, 0.9263], ["Ti", 0.3897, 0.3656, 0.8538], ["O", 0.7427, 0.868, 0.9058], ["Si", 0.0677, 0.4884, 0.6949], ["Ti", 0.7596, 0.6028, 0.6731], ["O", 0.2703, 0.7934, 0.9271], ["O", 0.4973, 0.5277, 0.6205], ["O", 0.7345, 0.6402, 0.9201], ["O", 0.6075, 0.2766, 0.6189], ["O", 0.8474, 0.4789, 0.9269], ["O", 0.3148, 0.2521, 0.9694], ["O", 0.139, 0.8434, 0.7205], ["Ti", 0.2655, 0.3404, 0.705], ["O", 0.0504, 0.5288, 0.6632], ["O", 0.2626, 0.453, 0.8469], ["O", 0.8952, 0.7433, 0.7493], ["O", 0.2203, 0.3344, 0.925], ["O", 0.015, 0.7564, 0.9197], ["O", 0.7673, 0.1907, 0.7504], ["Ti", 0.6377, 0.8316, 0.6554], ["O", 0.0312, 0.0403, 0.621], ["O", 0.1352, 0.1501, 0.6821], ["O", 0.7797, 0.0554, 0.8768], ["O", 0.7303, 0.909, 0.8081], ["O", 0.5151, 0.8034, 0.9241], ["O", 0.595, 0.6547, 0.78], ["Si", 0.2493, 0.799, 0.7087], ["Ti", 0.4159, 0.636, 0.8537], ["Si", 0.2094, 0.9234, 0.7927], ["O", 0.5094, 0.531, 0.9574], ["Si", 0.8877, 0.0329, 0.8017], ["O", 0.9886, 0.9711, 0.8107], ["Ti", 0.3123, 0.798, 0.6406], ["Si", 0.055, 0.2439, 0.9337], ["O", 0.2096, 0.9539, 0.8262], ["Ti", 0.1166, 0.186, 0.6434], ["Si", 0.4006, 0.8089, 0.9453]]}, "definitions": "The barrier for holes is the channel's valence edge less the insulator's, and that for electrons is the insulator's conduction edge less the channel's. By our own rule, the glass's valence edge passes over one filled level for every 20 anions, which in oxides usually puts it 0.2 to 0.7 eV under the highest, and with nitrogen can put it further. Its conduction edge passes over up to as many empty levels that are spread over fewer than ten atoms.", "run_times": ["r²SCAN and HSE06 on the channel's crystal (4 atoms): 11 s on 16 vCPUs (Intel Xeon).", "melt, quench and vibrations of the glass with PET-MAD, 6 runs (108 atoms): 1,523 to 1,794 s each on 4 vCPUs (AMD EPYC).", "r²SCAN relaxation of the glass in the DFT code, 6 runs (108 atoms): 120 to 545 s each on 16 vCPUs (AMD EPYC, Intel Xeon).", "levels of the glass in the DFT code, once with HSE06 and twice with dielectric-dependent PBE0, 6 runs (108 atoms): 301 to 599 s each on 16 vCPUs (AMD EPYC, Intel Xeon).", "melt and quench of the insulator on the channel with PET-MAD, 10 runs (291 atoms): 601 to 1,738 s each on 16 vCPUs (AMD EPYC, Intel Xeon).", "r²SCAN relaxation of the stack in the DFT code, 10 runs (381 atoms): 398 to 721 s each on 16 vCPUs (AMD EPYC, Intel Xeon)."]}